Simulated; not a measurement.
{"formula": "CdBeTe2", "space_group": "I-42d", "property": "point defect", "of": {"defect": "interstitial H"}, "method": {"name": "DD-RSH-CAM supercell at one k-point, with the atoms held where r²SCAN+rVV10 left them after a search in PBEsol, and corrected for its size", "program": "VASP 6.6.1, with our DFT code for the band gap and the permittivities, and pydefect 0.10.1 for the correction", "known_error": "Hydrogen's levels were 0.13 eV from measured ones on average in eight semiconductors."}, "notes": ["Charges from +1 to −1 were calculated, in a supercell of 48 atoms whose images lie 11.4 Å apart. There, at one mean-value k-point, away from Γ, VASP relaxed ten defect structures with PBEsol, and then, with r²SCAN+rVV10, the best at each charge that the defect held. A relaxation stops, often at its first step in the second functional, once it is predicted to gain under 4 meV more in the first or 8 meV in the second, and that gain is counted. One that runs out of steps may have up to 50 meV left. The size correction (after Kumagai and Oba) uses a static permittivity of 9.6 to 10.0 by axis.", "Only its likeliest places were calculated, so a lower one may have been missed. Only the nearest neighbours are listed, so longer bonds may be left out.", "The remaining notes are on the crystal's structure and ground state.", "The gap in r²SCAN+rVV10 is typically 20 to 30% too narrow, by our tests.", "With spin–orbit coupling a gap in r²SCAN+rVV10 is usually too narrow, so it needn't be nearer the real one than the gap without."], "structure": {"cell": {"a": 6.141, "c": 11.774}, "sites": [["Cd", "4a", 0, 0, 0], ["Be", "4b", 0, 0, 0.5], ["Te", "8d", 0.3002, 0.25, 0.125]], "relaxed_in": "r²SCAN+rVV10", "starting_structure": "a calculated one from the Alexandria database"}, "values": {"host_band_gap_eV": 3.01, "stable_charges": [1, -1], "transition_levels": [{"charges": "+1/-1", "above_valence_band_eV": 1.14, "below_conduction_band_eV": 1.87}]}, "ground_state": {"method": "r²SCAN+rVV10", "program": "our DFT code", "energy_above_hull_meV_per_atom": 18, "magnetic_order": "none"}, "notes_on_the_results": {"notes": ["VASP then ran DD-RSH-CAM on three of the defect's structures and on the perfect cell, with the atoms held. Those are the states that were stable in r²SCAN or might become so, and the hybrid hasn't tested any other charge. The valence-band top is the perfect cell's highest level, moved by r²SCAN's step from its k-point to the true top, and the gap of 3.0 eV is DD-RSH-CAM's by our DFT code. These values leave out spin–orbit coupling, which narrows the ground state's gap by 0.26 eV. DD-RSH-CAM's share of exact exchange falls from 100% at short range to 14% at long range, which is the inverse of the crystal's electronic permittivity, and is half way between at 0.4 Å.", "As the Fermi level rises through the gap, the defect's charge goes from +1 to −1. (+1/−1) lies 1.14 eV above the valence-band top and 1.87 eV below the conduction-band bottom. It takes more than one electron at once (negative U), and there the charge 0 lies 0.75 eV higher.", "Counting from the valence-band top, the study from r²SCAN+rVV10's energies, in HSE06's gap of 2.7 eV, has (+1/−1) at 0.92 eV. That puts (+1/−1) 1.81 eV below HSE06's conduction-band bottom.", "At a charge of +1, it has 1 Te at 1.69 Å, and one Cd atom has moved 0.7 Å away from it. At a charge of −1, it has 1 Be at 1.38 Å, and one Be atom has moved 1.3 Å towards it."]}, "run_times": {"this_property": ["Our DFT code, r²SCAN DFPT permittivity and Born charges with their ground state (8 atoms, 75 k-points, further k-points of its own for the field's response): 21 s on 16 vCPUs (AMD EPYC).", "Our DFT code, RPA@r²SCAN dielectric matrix at one q-point with its ground state (8 atoms, 4 k-points, 926 empty bands, 150 eV screening cutoff): 20 s on 16 vCPUs (AMD EPYC).", "Our DFT code, DD-RSH-CAM single point (8 atoms, 75 k-points): 44 s on 16 vCPUs (AMD EPYC).", "Our DFT code, DD-RSH-CAM's screened stand-in single point with band energies (8 atoms, 75 k-points, bands at 3 k-points): 1.7 min on 16 vCPUs (AMD EPYC).", "Our DFT code, r²SCAN single point, 2 runs (8 atoms): 7 s (75 k-points) and 13 s (200 k-points) on 4 vCPUs (AMD EPYC).", "Our DFT code, r²SCAN single point with band energies, 3 runs (8 atoms, 75 k-points): from 10 s (bands at 9 k-points) to 19 s (bands at 49 k-points) on 4 vCPUs (AMD EPYC), summing to 39 s.", "Our DFT code, HSE06 single point with band energies (8 atoms, 75 k-points, bands at 3 k-points): 84 s on 16 vCPUs (AMD EPYC).", "Our DFT code, r²SCAN single point with band energies (8 atoms, 5×5×5 k-mesh, bands at 4 k-points): 8 s on 4 vCPUs (AMD EPYC).", "Our DFT code, r²SCAN DFPT Γ-point phonons, permittivity and Born charges with their ground state (8 atoms, 75 k-points, further k-points of its own for the field's response): 38 s on 16 vCPUs (AMD EPYC).", "pydefect, finite-size charge corrections, 12 runs: 2 to 3 s each on 4 vCPUs (Intel Xeon), summing to 25 s.", "Its runs, timed or not, include those on the perfect crystal, and the semilocal search for the defect's structures."]}}